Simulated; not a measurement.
{"formula": "AgFeF4", "space_group": "Cmcm", "property": "magnetic ground state among collinear orders", "method": {"name": "r²SCAN+U (U = 2.5 eV on Fe)", "program": "dft", "known_error": "On oxides and halides with a U in our tests, it told rightly whether a magnet has a net moment or is an antiferromagnet in 158 of 184, missed measured ordered moments by 0.3 μB on average, and gave an order to 10 of 11 that really have none. Its competing phases and elements may have used one too. Put on one zero, their energies agreed within 0.13 meV per atom in nine of ten, but about one magnetic run in fifty ended in another state."}, "notes": ["The moments are spins alone, and a site's is that within a sphere whose radius is about 0.4 of its atom's shortest bond.", "A label such as F3 counts that element's sites, in the structure's order.", "In our tests on five chlorides and bromides, the gap in r²SCAN with a U was up to 1.5 eV too narrow. We have tested no fluoride, whose gap may be several eV too narrow."], "caution": "Some of these results are doubtful; see the notes after them.", "structure": {"cell": {"a": 3.886, "b": 11.3, "c": 7.513}, "sites": [["Ag", "4c", 0, 0.2771, 0.25], ["Fe", "4a", 0, 0, 0], ["F", "4b", 0, 0.5, 0], ["F", "4c", 0, 0.0492, 0.25], ["F", "8f", 0, 0.1624, 0.5636]], "relaxed_in": "r²SCAN+U (U = 2.5 eV on Fe)", "starting_structure": "a calculated one, made by putting other elements into a structure from the Materials Project or the Crystallography Open Database and relaxing it with the learned potential PET-OMat"}, "values": {"magnetic_order": "antiferromagnetic", "kind_of_order_is_decided_in_this_method": true, "net_moment_μB_per_formula_unit": 0.0, "site_moments_μB": {"Fe": [4.03, -4.03], "F3": [0.11, -0.11]}, "list_of_orders": [{"order": "the ground state's order (spins opposed in all of the Fe–Fe pairs at 3.76 Å, all at 3.90 Å and half at 5.97 Å)", "energy_meV_per_magnetic_atom": -91}, {"order": "spins opposed in half of the Fe–Fe pairs at 3.76 Å, all at 3.90 Å and half at 5.97 Å", "energy_meV_per_magnetic_atom": -74}, {"order": "spins opposed in none of the Fe–Fe pairs at 3.76 Å, all at 3.90 Å and half at 5.97 Å", "energy_meV_per_magnetic_atom": -56}, {"order": "spins opposed in all of the Fe–Fe pairs at 3.76 Å, none at 3.90 Å and all at 5.97 Å", "energy_meV_per_magnetic_atom": -37}, {"order": "parallel spins", "energy_meV_per_magnetic_atom": 0}]}, "ground_state": {"method": "r²SCAN+U", "program": "dft", "energy_above_hull_meV_per_atom": 11}, "notes_on_the_results": {"notes": ["By their coarse meshes of k-points, the list's energies can be several meV off.", "Spins are opposed in all of the Fe–Fe pairs at 3.76 Å and in all at 3.89 Å. The spins form alternating (112) layers, 2.6 Å apart. The pairs that F bridges at over 140° are Fe–F–Fe at 3.76 Å (147°) and 3.89 Å (180°), all opposed.", "This is the lowest state found from ten collinear starts. The list's distances and energies, per Fe, are from rougher runs with fewer k-points, on the structure relaxed from parallel spins. With the two compared states relaxed and with the full k-points, this state lies 93 meV per Fe below parallel spins. The list leaves out further states, from −37 up."]}}